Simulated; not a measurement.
{"formula": "MnS2", "space_group": "C2/m", "property": "orbital make-up of the electronic states", "method": {"name": "r²SCAN+rVV10, with Löwdin's projections of the states", "program": "our DFT code", "known_error": "In our tests on 61 crystals, our DFT code and VASP agreed within 0.05 eV on a centre and 1 point on a share nine times in ten, but another choice of orbitals often changes a share by 10 to 60% of itself, and typically moves a centre by 0.1 eV, or by 0.3 for an early metal's d and 0.7 for a metal's p."}, "notes": ["Our DFT code projects the states on free atoms' orbitals, made orthogonal by Löwdin's method, and our own script averages over energy, so counts and shares are approximate.", "A shell's centre is the mean energy of the middle 80% of its filled states, over all its element's atoms, and its marks are the means around their 10% and 90% points. Its count includes its share of the bonds, so a formally empty shell has one too.", "Energies are from the valence-band top, and states are counted down to −12 eV, or −17 for S 3p. A shell may have gaps between its marks, so its centre is a mean and needn't be a level. Weight in a distant band can pull a mark far out, and the centre too.", "The shares of the highest filled and the lowest empty state are means over any states that are degenerate with them. Those within 0.3 eV can differ, since a flatter band nearby can outweigh that state.", "The rest of the states lies in shells that aren't named, such as most elements' outer s, or in no orbital, as between the atoms. Most metals' empty p shells aren't projected on, so their neighbours' counts and shares take in part of that weight.", "The remaining notes are on the crystal's structure and ground state.", "Without a U, the gap in r²SCAN+rVV10 of a compound with moments on an open d shell can be several times too narrow.", "r²SCAN+rVV10 can choose the wrong magnetic order, or give one to a crystal that really has none."], "values": {"filled_shells": {"Mn 3d": {"electrons_per_atom": 5.3, "centre_eV": -3.69, "lower_mark_eV": -5.3, "upper_mark_eV": -2.0}, "S 3p": {"electrons_per_atom": 4.5, "centre_eV": -3.32, "lower_mark_eV": -5.5, "upper_mark_eV": -1.2}}, "shares_within_0.3_eV_of_the_valence_band_top_percent": {"S 3p": 94, "Mn 3d": 4, "the rest": 2}, "shares_within_0.3_eV_of_the_conduction_band_bottom_percent": {"Mn 3d": 62, "S 3p": 32, "the rest": 6}, "shares_of_the_highest_filled_state_percent": {"S 3p": 98, "Mn 3d": 1, "the rest": 2}, "shares_of_the_lowest_empty_state_percent": {"S 3p": 48, "Mn 3d": 46, "the rest": 6}}, "structure": {"cell": {"a": 11.712, "b": 3.341, "c": 5.745, "beta": 99.41}, "sites": [["Mn", "4i", 0.2505, 0, 0.246], ["S", "4i", 0.1334, 0, 0.8766], ["S", "4i", 0.3624, 0, 0.6218]], "relaxed_in": "r²SCAN+rVV10", "starting_structure": "a calculated one from the Materials Project"}, "ground_state": {"method": "r²SCAN+rVV10", "program": "our DFT code", "energy_above_hull_meV_per_atom": 0, "magnetic_order": "antiferromagnetic"}, "notes_on_the_results": {"notes": ["The remaining notes are on the crystal's structure and ground state.", "The crystal's structure is within 0.1 Å of space group R-3m.", "The crystal's relaxation began in space group R-3m with 3 atoms in the primitive cell, and didn't keep that symmetry."]}, "run_times": {"this_property": ["Our DFT code, r²SCAN+rVV10 single point with density of states (12 atoms, 9×9×9 k-mesh, 17×17×17 k-mesh for the density of states, spin-polarised): 2.8 min on 16 vCPUs (AMD EPYC)."]}}